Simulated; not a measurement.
{"formula": "Mn(SO4)F", "space_group": "C2/c", "property": "magnetocrystalline anisotropy and orbital moments", "method": {"name": "r²SCAN with spin–orbit coupling, by second variation with a local stand-in for r²SCAN's exchange–correlation kernel in the spins' response", "program": "dft", "known_error": "On insulators with first-row d³ or high-spin d⁵ ions in our tests, it missed the measured anisotropy by up to 0.35 meV per magnetic atom."}, "notes": ["The finest k-mesh has 1,080 points, with 181 empty bands and a smearing of 0.1 eV.", "The remaining notes are on the crystal's structure and ground state.", "In our tests on oxides, the gap in r²SCAN with a U missed measured ones by 0.5 eV on average, and was about as often too wide as too narrow.", "r²SCAN+U can choose the wrong magnetic order, or give one to a crystal that really has none."], "caution": "Some of these results are doubtful; see the notes after them.", "structure": {"cell": {"a": 7.156, "b": 7.35, "c": 7.096, "beta": 117.62}, "sites": [["Mn", "4c", 0.25, 0.25, 0], ["S", "4e", 0, 0.1359, 0.25], ["O", "8f", 0.1, 0.2652, 0.1608], ["O", "8f", 0.1603, 0.0266, 0.4196], ["F", "4e", 0, 0.6753, 0.25]], "relaxed_in": "r²SCAN+U (U = 1.7 eV on Mn)", "starting_structure": "a calculated one, made by putting other elements into a structure from the Materials Project or the Crystallography Open Database and relaxing it with the learned potential PET-OMat"}, "values": {"anisotropy_constant_MJ_per_m3": null}, "ground_state": {"method": "r²SCAN+U", "program": "dft", "energy_above_hull_meV_per_atom": 16, "magnetic_order": "antiferromagnetic"}, "notes_on_the_results": {"notes": ["None of the figures below is given as a value, since r²SCAN loses the gap that the crystal has in its ground state.", "Spin–orbit coupling is added to the collinear state by second variation. In r²SCAN the spin moments within atomic spheres are Mn ±3.32, F ±0.04 μB. This calculation leaves out the U, so its moments and gap differ from the ground state's.", "The easiest direction comes out as b. Spins along [101] cost 0.335 meV per magnetic atom more, and along [1 0 −1], the hardest, 0.696. The barrier between the first two is K = 0.65 MJ/m³, to within about 0.01 from the k-points and their smearing.", "Orbital moments within atomic spheres, in second variation, with the spins along b and then along [101], and positive where parallel to the atom's spin: Mn −0.027 and −0.014 μB.", "In the calculated order, spins are parallel out to 3.69 Å, and opposed in all of the Mn–Mn pairs at 5.11 Å and in all at 5.13 Å. The real crystal's pattern can be another.", "The remaining notes are on the crystal's structure and ground state.", "The crystal lies 16 meV per atom above another structure of this formula, one built by analogy with a form of FeSO₄F, in space group P-1.", "In rougher runs, whose k-points may differ, another magnetic order has nearly the lowest one's energy, and a gap in r²SCAN+U that is about 0.4 eV wider."]}, "run_times": {"this_property": ["r²SCAN single point with force-theorem magnetic anisotropy, 3 runs (28 atoms, spin-polarised): from 57 s (48 k-points) to 5.9 min (135 k-points, 1,080-point k-mesh for the non-self-consistent bands) on 16 vCPUs (AMD EPYC), summing to 8.5 min.", "pymatgen, Ewald sums of magnetic dipoles: 1 s on 4 vCPUs (AMD EPYC).", "Together these used 2.3 vCPU-hours."]}}